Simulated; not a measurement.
{"formula": "K2Rh2NpSe6", "space_group": "C2/m", "property": "orbital make-up of the electronic states", "method": {"name": "r²SCAN+rVV10, with Löwdin's projections of the states", "program": "our DFT code", "known_error": "In our tests on 61 crystals, our DFT code and VASP agreed within 0.05 eV on a centre and 1 point on a share nine times in ten, but another choice of orbitals often changes a share by 10 to 60% of itself, and typically moves a centre by 0.1 eV, or by 0.3 for an early metal's d and 0.7 for a metal's p."}, "notes": ["Our DFT code projects the states on free atoms' orbitals, made orthogonal by Löwdin's method, and our own script averages over energy, so counts and shares are approximate.", "A shell's centre is the mean energy of the middle 80% of its filled states, over all its element's atoms, and its marks are the means around their 10% and 90% points. Its count includes its share of the bonds, so a formally empty shell has one too.", "Energies are from the valence-band top, and states are counted down to −12 eV, or −17 for K 3p, Np 6d and Se 4p. A shell may have gaps between its marks, so its centre is a mean and needn't be a level. Weight in a distant band can pull a mark far out, and the centre too.", "In reality the 5f states of Np are much changed by spin–orbit coupling and by correlation, which are left out, so their figures are only a rough guide.", "The shares of the highest filled and the lowest empty state are means over any states that are degenerate with them. Those within 0.3 eV can differ, since a flatter band nearby can outweigh that state.", "The rest of the states lies in shells that aren't named, such as most elements' outer s, or in no orbital, as between the atoms. Most metals' empty p shells aren't projected on, so their neighbours' counts and shares take in part of that weight.", "The d shell of Np is wide enough to take in part of the neighbours' states, so its weight in the filled states can be too high.", "These states are calculated without spin–orbit coupling, which would split Se 4p.", "The remaining notes are on the crystal's structure and ground state.", "A partly filled 5f shell has several states in r²SCAN, and a calculation can end in one that is up to 0.1 eV per atom above the lowest, with another gap and another ranking of the magnetic orders.", "The ground state's moments on neptunium are the spins alone, without the orbital moments that spin–orbit coupling brings. The real moments on neptunium, and their order, may be quite different, or they may vanish.", "r²SCAN puts the filled 5f levels of neptunium too high and the empty ones too low, so the real gap may be much wider than r²SCAN's.", "With spin–orbit coupling a gap in r²SCAN+rVV10 is usually too narrow, so it needn't be nearer the real one than the gap without.", "r²SCAN+rVV10 can choose the wrong magnetic order, or give one to a crystal that really has none."], "caution": "The crystal's structure or ground state is in some doubt; see the notes after the results.", "values": {"filled_shells": {"K 3p": {"electrons_per_atom": 6.0, "centre_eV": -14.31, "lower_mark_eV": -14.5, "upper_mark_eV": -14.0}, "Rh 4d": {"electrons_per_atom": 7.9, "centre_eV": -2.39, "lower_mark_eV": -4.3, "upper_mark_eV": -0.7}, "Np 6d": {"electrons_per_atom": 2.4, "centre_eV": null, "lower_mark_eV": null, "upper_mark_eV": -1.1}, "Np 5f": {"electrons_per_atom": 4.0, "centre_eV": -0.55, "lower_mark_eV": -1.9, "upper_mark_eV": -0.1}, "Se 4p": {"electrons_per_atom": 4.5, "centre_eV": -2.7, "lower_mark_eV": -4.6, "upper_mark_eV": -0.7}}, "shares_within_0.3_eV_of_the_valence_band_top_percent": {"Np 5f": 42, "Se 4p": 39, "Rh 4d": 16, "the rest": 3}, "shares_within_0.3_eV_of_the_conduction_band_bottom_percent": {"Np 5f": 48, "Se 4p": 23, "Rh 4d": 21, "Np 6d": 2, "the rest": 7}, "shares_of_the_highest_filled_state_percent": {"Np 5f": 45, "Se 4p": 40, "Rh 4d": 12, "the rest": 3}, "shares_of_the_lowest_empty_state_percent": {"Np 5f": 42, "Rh 4d": 27, "Se 4p": 17, "Np 6d": 2, "the rest": 13}}, "structure": {"cell": {"a": 6.364, "b": 11.247, "c": 8.1, "beta": 103.65}, "sites": [["K", "4g", 0, 0.1554, 0], ["Rh", "4h", 0, 0.3338, 0.5], ["Np", "2c", 0, 0, 0.5], ["Se", "4i", 0.3152, 0, 0.3079], ["Se", "8j", 0.2395, 0.1841, 0.6888]], "relaxed_in": "r²SCAN+rVV10", "starting_structure": "a calculated one from the Alexandria database"}, "ground_state": {"method": "r²SCAN+rVV10", "program": "our DFT code", "energy_above_hull_meV_per_atom": 31, "magnetic_order": "antiferromagnetic"}, "notes_on_the_results": {"notes": ["Part of Np 6d lies far down, among the s bands, which pull its lower mark down to −12.9 eV, and can pull its centre too, which comes out at −4.28 eV, so neither is given as a value.", "The highest energy at which K 3p holds most of the states is −14.11 eV, and the next band begins 0.15 eV above that.", "The remaining notes are on the crystal's structure and ground state.", "The ground state's band edges weren't searched for again with spin–orbit coupling, so its gap with that may be too wide."]}, "run_times": {"this_property": ["Our DFT code, r²SCAN+rVV10 single point with density of states (22 atoms, 36 k-points, 324-point k-mesh for the density of states, spin-polarised): 4.1 min on 16 vCPUs (Intel Xeon)."]}}